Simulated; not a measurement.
{"formula": "Ba3GeS5", "space_group": "I4/mcm", "property": "relaxed structure and formation energy", "method": {"name": "r²SCAN+rVV10", "program": "dft"}, "notes": ["A learned potential took the relaxation's first steps, and DFT finished it. No distortion of lower symmetry was looked for, except any that an order of spins or orbitals brings, so the crystal may be unstable against one.", "The hull is built from a list of measured and predicted phases of these elements, in the same method. Most of those were relaxed by a learned potential and then loosely by DFT, which in a few left the potential's cell as it was.", "A label such as Ba1 counts that element's sites, in the structure's order.", "The formation energy is relative to bcc Ba, diamond Ge and orthorhombic S₈.", "The gap in r²SCAN+rVV10 is typically 20 to 30% too narrow, by our tests."], "structure": {"cell": {"a": 8.416, "c": 13.759}, "sites": [["Ba", "4a", 0, 0, 0.25], ["Ba", "8h", 0.1638, 0.6638, 0], ["Ge", "4b", 0, 0.5, 0.25], ["S", "4c", 0, 0, 0], ["S", "16l", 0.1453, 0.6453, 0.3482]], "relaxed_in": "r²SCAN+rVV10", "before_relaxation": {"source": "a calculated one from the Alexandria database", "space_group": "I4/mcm", "cell": {"a": 8.561, "c": 13.891}, "sites": [["Ba", "4a", 0, 0, 0.25], ["Ba", "8h", 0.1651, 0.6651, 0], ["Ge", "4b", 0, 0.5, 0.25], ["S", "4c", 0, 0, 0], ["S", "16l", 0.1438, 0.6438, 0.3485]]}}, "values": {"formation_energy_eV_per_atom": -1.885, "energy_above_hull_meV_per_atom": 18, "cohesive_energy_eV_per_atom": 4.79, "band_gap_eV": 2.1, "gap_is_direct": true, "least_direct_gap_eV": 2.1, "density_g_per_cm3": 4.4, "volume_Å3_per_atom": 27.07, "magnetic_order": "none", "dimensions_of_bonding": 3, "is_polar": false, "nearest_neighbours_Å": {"Ge–S": 2.19, "Ba–S": 3.09}, "neighbours": {"Ba1": "10 S (2 at 3.44 and 8 at 3.50 Å)", "Ba2": "8 S (2 at 3.09, 2 at 3.15 and 4 at 3.34 Å)", "Ge": "4 S at 2.19 Å [GeS₄ tetrahedron, angles 104 to 112°]", "S1": "6 Ba (4 at 3.15 and 2 at 3.44 Å)", "S2": "1 Ge at 2.19 Å and 5 Ba (1 at 3.09, 2 at 3.34 and 2 at 3.50 Å)"}, "shortest_distances_of_other_pairs_Å": {"Ba–Ba": 3.9, "Ba–Ge": 3.95}, "lowest_mixture_of_other_formulas": [{"formula": "Ba2GeS4", "space_group": "P2_1/m", "share_of_atoms": 0.778, "formation_energy_eV_per_atom": -1.738, "structure_is_by_analogy": true}, {"formula": "BaS", "space_group": "Fm-3m", "share_of_atoms": 0.222, "formation_energy_eV_per_atom": -2.448, "structure_is_from": "the Materials Project"}], "energy_above_that_mixture_meV_per_atom": 10}, "measured": ["Measured on Ba3GeS5 (orthorhombic, Pnma): band gap 3.0 eV (single crystal).", "Measured on Ba3GeS5 (orthorhombic, Pnma): density 4.329 g/cm³ (single crystal, calculated from lattice parameters, X-ray).", "Measured on Ba3GeS5 (Pnma): volume 27.49 Å³/atom (296 K, diffraction)."], "notes_on_the_results": {"notes": ["Through its 10 S, Ba1 shares faces with 8 Ba, edges with 4 Ba and 4 Ge, and corners with 10 Ba. Through its 8 S, Ba2 shares faces with 9 Ba, edges with 2 Ge, and corners with 6 Ba and 2 Ge. Through its 4 S, Ge shares edges with 8 Ba, and corners with 4 Ba.", "The crystal lies 18 meV per atom above another structure of this formula, a measured one (COD 1562237) in space group Pnma. That structure has a formation energy of −1.904 eV per atom and 27.4 Å³ per atom, and is listed with 36 atoms in its primitive cell. On its own mesh of k-points, that structure's gap is 2.5 eV in r²SCAN+rVV10.", "The Ba₂GeS₄ in the mixture lies 16 meV per atom below a measured form, which is in space group Pnma (COD 1538526).", "No moments survive from a start with parallel spins.", "The band gap is direct, at the zone-boundary point k = (0, 0, 1). Here k is in the reciprocal axes of the conventional cell."], "on_the_method": {"known_error": "On compounds with a large volume per atom in our tests, it missed measured formation enthalpies by 0.06 eV per atom and volumes by 1.7% on average. Its competing phases and elements may have used any of our builds. Put on one zero, their energies agreed within 0.13 meV per atom in nine of ten, but about one magnetic run in fifty ended in another state."}}, "run_times": {"relaxation_and_ground_state": ["The learned potential PET-MAD, first guess at the structure, which DFT may not use (18 atoms): 12 s on 4 vCPUs (Intel Xeon).", "r²SCAN+rVV10 single point, 2 runs (18 atoms): 16 s (75 k-points) and 18 s (3×3×3 k-mesh, spin-polarised) on 4 vCPUs (AMD EPYC).", "r²SCAN+rVV10 relaxation (18 atoms, 3×3×3 k-mesh, 5 steps): 14 s on 16 vCPUs (AMD EPYC).", "r²SCAN+rVV10 single point with band energies (18 atoms, 3×3×3 k-mesh, bands at 38 k-points): 9 s on 16 vCPUs (AMD EPYC).", "r²SCAN+rVV10 single point with band energies (18 atoms, 3×3×3 k-mesh, bands at 11 k-points): 17 s on 4 vCPUs (AMD EPYC).", "Together these used 10 vCPU-minutes."]}}